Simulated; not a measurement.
{"formula": "Cu2SbBr6", "space_group": "C2/m", "property": "electric field gradients and quadrupole couplings", "method": {"name": "r²SCAN+U+rVV10 (U = 3 eV on Cu)", "program": "dft", "known_error": "In our tests on 74 crystals, none a known magnet or with a U, 83 quadrupole couplings lay typically 10% from the measured ones, but small ones can be far off, and in four salts with nearly degenerate d orbitals Fe's Mössbauer splittings were mostly 1.6 to 3 times too large."}, "notes": ["The gradients are for atoms at rest. Vzz is the tensor's principal value of largest size. A coupling is the size of eQVzz/h, for the isotope's tabulated quadrupole moment Q (Stone, IAEA, INDC(NDS)-0833, 2021). A site's number counts its element's sites in the structure's order.", "Spin–orbit coupling is left out, which can move the gradients at and beside Sb. In our tests it moved some heavy elements' by next to nothing, and Bi's in Bi₂Se₃ by over half.", "The gradients are those of the magnetic state, whose order, uneven filling of the orbitals or slight distortion can give a site a gradient or an asymmetry that the structure's symmetry forbids. Where it makes a site's atoms differ, the largest is given. An NQR line leaves out the hyperfine field of that order, which would split it.", "The remaining notes are on the crystal's structure and ground state.", "r²SCAN+U+rVV10 can choose the wrong magnetic order, or give one to a crystal that really has none."], "caution": "Some of these results are doubtful; see the notes after them.", "structure": {"cell": {"a": 14.862, "b": 3.905, "c": 9.111, "beta": 98.8}, "sites": [["Cu", "4i", 0.2008, 0, 0.3907], ["Sb", "2a", 0, 0, 0], ["Br", "4i", 0.0415, 0, 0.3077], ["Br", "4i", 0.2108, 0, 0.6615], ["Br", "4i", 0.3663, 0, 0.0199]], "relaxed_in": "r²SCAN+U+rVV10 (U = 3 eV on Cu)", "starting_structure": "a calculated one from the Alexandria database"}, "values": {"sites": {"Cu": {"Vzz_1e21_V_per_m2": 6.75, "asymmetry": 0.12, "Vzz_axis": "at 89° to its shortest bond (to Br)", "isotope": "63Cu", "quadrupole_coupling_size_MHz": 35.9, "highest_NQR_line_MHz": 18.0}, "Sb": {"Vzz_1e21_V_per_m2": -7.4, "asymmetry": 0.29, "isotope": "121Sb", "quadrupole_coupling_size_MHz": 97.1, "highest_NQR_line_MHz": 28.7}, "Br1": {"Vzz_1e21_V_per_m2": 29.5, "asymmetry": 0.78, "isotope": "79Br", "quadrupole_coupling_size_MHz": 220, "highest_NQR_line_MHz": 121}, "Br2": {"Vzz_1e21_V_per_m2": -19.2, "asymmetry": 0.24, "isotope": "79Br", "quadrupole_coupling_size_MHz": 143, "highest_NQR_line_MHz": 72.4}, "Br3": {"Vzz_1e21_V_per_m2": -30.0, "asymmetry": 0.15, "isotope": "79Br", "quadrupole_coupling_size_MHz": 224, "highest_NQR_line_MHz": 112}}}, "ground_state": {"method": "r²SCAN+U+rVV10", "program": "dft", "energy_above_hull_meV_per_atom": 57, "magnetic_order": "ferromagnetic", "kind_of_order_is_decided_in_this_method": false}, "notes_on_the_results": {"notes": ["By Löwdin's projections, Cu's d orbitals hold 9.76 electrons, and dxy + dx²−y² − (dxz + dyz)/2 − dz² is +0.11, with z along the axis of Vzz. These counts move charge from anions to cations, so they compare only between sites with like neighbours, and to about 0.03 electron. A positive imbalance makes Vzz more positive, but uneven p orbitals, which aren't counted, often outweigh it.", "At Sb, Br1, Br2 and Br3, a coarser mesh of k-points may change the gradient by up to a quarter, or by 0.04 × 10²¹ V/m² where it is small.", "The remaining notes are on the crystal's structure and ground state.", "The crystal's relaxation moved far from the starting structure.", "The magnetic order is undecided, since the lowest states are too close to rank with confidence.", "The crystal comes out as a metal with its U, which suits insulators: a U favours moments, and an order of charges or orbitals that would open a gap can be missed."]}, "run_times": {"this_property": ["r²SCAN+U+rVV10 single point with electric field gradients, 2 runs (9 atoms, spin-polarised): 57 s (768 k-points) and 3.1 min (1,620 k-points) on 16 vCPUs.", "r²SCAN+U+rVV10 single point (9 atoms, 400 k-points, spin-polarised): 83 s on 16 vCPUs (Intel Xeon).", "Together these used 87 vCPU-minutes."]}}